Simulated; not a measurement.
{"formula": "Ba3Sn2MoO9", "space_group": "C2/m", "property": "relaxed structure and formation energy", "method": {"name": "r²SCAN+U (U = 2.7 eV on Mo)", "program": "dft", "known_error": "On oxides and halides with a U in our tests, it missed measured formation enthalpies by 0.03 eV per atom and volumes by 1% on average. Its competing phases and elements may have used any of our builds. Put on one zero, their energies agreed within 0.13 meV per atom in nine of ten, but about one magnetic run in fifty ended in another state."}, "notes": ["A learned potential took the relaxation's first steps, and DFT finished it. No distortion of lower symmetry was looked for, except any that an order of spins or orbitals brings, so the crystal may be unstable against one.", "The values with spin–orbit coupling rest on a further run, with no atom moved and the spins started along c. All the others leave it out.", "The hull is built from a list of measured and predicted phases of these elements, in the same method. Most of those were relaxed by a learned potential and then loosely by DFT, which in a few left the potential's cell as it was.", "The energies of the metals with a U, and of O₂, F₂ and Cl₂, each have a shift that is fitted to measured formation enthalpies.", "A label such as Ba1 counts that element's sites, in the structure's order.", "The formation energy is relative to bcc Ba, grey Sn, Mo's fitted energy and O₂'s fitted energy.", "Our list of phases has no other structure of this formula, so none was compared.", "Its gap is called direct or indirect in the zone of the magnetic cell, which is twice as large as the crystal's primitive cell and folds its bands.", "The gap in r²SCAN+U may be too narrow, but a U on Mo or W can also open a gap in a crystal that is really a metal.", "r²SCAN+U can choose the wrong magnetic order, or give one to a crystal that really has none.", "With a U, an order of the d orbitals can distort a crystal far more than it really does."], "caution": "Some of these results are doubtful; see the notes after them.", "values": {"formation_energy_eV_per_atom": -2.564, "energy_above_hull_meV_per_atom": 17, "band_gap_eV": 1.39, "gap_is_direct": false, "least_direct_gap_eV": 1.41, "density_g_per_cm3": 7.04, "volume_Å3_per_atom": 13.99, "magnetic_order": "antiferromagnetic", "kind_of_order_is_decided_in_this_method": true, "net_moment_μB_per_formula_unit": 0.0, "formation_energy_with_spin_orbit_eV_per_atom": -2.561, "band_gap_with_spin_orbit_eV": 1.39, "dimensions_of_bonding": 3, "is_polar": false, "nearest_neighbours_Å": {"Mo–O": 2.02, "Sn–O": 2.05, "Ba–O": 2.85}, "neighbours": {"Ba1 and Ba2": "12 O at 2.85 to 2.94 Å [BaO₁₂ cuboctahedron]", "Sn": "6 O (1 at 2.05, 2 at 2.06 and 3 at 2.08 Å) [SnO₆ octahedron]", "Mo": "6 O (4 at 2.02 and 2 at 2.12 Å) [MoO₆ octahedron]", "O1 and O2": "2 Sn at 2.06 to 2.08 Å (180° apart) and 4 Ba at 2.90 to 2.93 Å", "O3 and O4": "1 Sn at 2.05 to 2.08 Å, 1 Mo at 2.02 to 2.12 Å (Sn–O–Mo 178°) and 4 Ba at 2.85 to 2.94 Å"}, "shortest_distances_of_other_pairs_Å": {"Ba–Mo": 3.55, "Ba–Sn": 3.56}, "lowest_mixture_of_other_formulas": [{"formula": "BaSnO3", "space_group": "Pm-3m", "share_of_atoms": 0.667, "formation_energy_eV_per_atom": -2.552, "structure_is_from": "the Materials Project"}, {"formula": "BaMoO3", "space_group": "P4/mmm", "share_of_atoms": 0.333, "formation_energy_eV_per_atom": -2.641, "structure_is_by_analogy": true}], "energy_above_that_mixture_meV_per_atom": 17}, "structure": {"cell": {"a": 10.138, "b": 5.801, "c": 7.14, "beta": 90.74}, "sites": [["Ba", "2a", 0, 0, 0], ["Ba", "4i", 0.332, 0, 0.6652], ["Sn", "4i", 0.3338, 0, 0.1672], ["Mo", "2c", 0, 0, 0.5], ["O", "2b", 0, 0.5, 0], ["O", "4e", 0.25, 0.25, 0], ["O", "4i", 0.1718, 0, 0.3349], ["O", "8j", 0.0793, 0.2471, 0.6663]], "relaxed_in": "r²SCAN+U (U = 2.7 eV on Mo)", "before_relaxation": {"source": "a calculated one from the Alexandria database", "space_group": "P-3m1", "cell": {"a": 5.894, "c": 7.272}, "sites": [["Ba", "1a", 0, 0, 0], ["Ba", "2d", "1/3", "2/3", 0.333], ["Sn", "2d", "1/3", "2/3", 0.8328], ["Mo", "1b", 0, 0, 0.5], ["O", "3e", 0.5, 0, 0], ["O", "6i", 0.1654, 0.8346, 0.6679]]}}, "notes_on_the_results": {"notes": ["The crystal's relaxation began in space group P-3m1 with 15 atoms in the primitive cell, and didn't keep that symmetry.", "Through its 12 O, Ba1 shares faces with 6 Ba, 6 Sn and 2 Mo, and corners with 12 Ba. Through its 12 O, Ba2 shares faces with 6 Ba, 5 Sn and 3 Mo, and corners with 12 Ba. Through its 6 O, Sn shares faces with 8 Ba, and corners with 3 Sn (Sn–O–Sn 180°) and 3 Mo. Through its 6 O, Mo shares faces with 8 Ba, and corners with 6 Sn.", "Occupations of the d shells' natural orbitals, out of 1 for each spin, with U = 2.7 eV on Mo: Mo, majority 0.98 × 2, 0.36, 0.32, 0.30 and minority 0.32, 0.30, 0.23, 0.18 × 2.", "The electrons with a U may settle in several states, and this is the lowest that a search found in this cell. The orbitals with a U have less symmetry than the starting structure, and the atoms were free to follow."]}, "run_times": {"relaxation_and_ground_state": ["The learned potential PET-MAD, first guess at the structure, which DFT may not use (15 atoms): 14 s on 4 vCPUs (Intel Xeon).", "r²SCAN+U single point (15 atoms, 4×4×4 k-mesh, spin-polarised): 23 s on 4 vCPUs (AMD EPYC).", "r²SCAN+U search for the lowest filling of the orbitals, 3 runs (spin-polarised, light settings): from 13 s (30 atoms, 8 k-points) to 85 s (15 atoms, 18 k-points) on 4 vCPUs (AMD EPYC), summing to 2.8 min.", "r²SCAN+U single point, 14 runs: from 10 s (15 atoms, 48 k-points, light settings) to 32 s (15 atoms, 4×4×4 k-mesh, spin-polarised) on 4 vCPUs (AMD EPYC), summing to 4.5 min.", "r²SCAN+U single point, 6 runs (30 atoms, spin-polarised): from 8 s (24 k-points, light settings) to 33 s (90 k-points) on 16 vCPUs (AMD EPYC), summing to 78 s.", "r²SCAN+U relaxation, 4 runs (15 atoms, spin-polarised): from 18 s (48 k-points, 4 steps) to 37 s (4×4×4 k-mesh, 14 steps) on 16 vCPUs (AMD EPYC), summing to 93 s.", "r²SCAN+U single point with band energies, 4 runs (30 atoms, spin-polarised): from 15 s (18 k-points, bands at 14 k-points) to 51 s (90 k-points, bands at 73 k-points) on 16 vCPUs (AMD EPYC), summing to 1.9 min.", "r²SCAN+U+SOC single point with band energies (30 atoms, 18 k-points, bands at 14 k-points): 4.0 min on 16 vCPUs (AMD EPYC).", "Together these used 2.9 vCPU-hours."]}}